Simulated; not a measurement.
{"formula": "HgCr2Se3S", "space_group": "Imm2", "property": "band gap", "method": {"name": "HSE06, without phonons or spin–orbit coupling", "program": "dft", "known_error": "In our tests on 44 magnetic insulators of 3d metals, HSE06 missed the measured gap, mostly an edge of absorption, by 0.7 eV on average, and was usually too wide."}, "notes": ["The least direct gap is taken within one spin.", "HSE06 can open a false gap in a magnetic chalcogenide, pnictide or intermetallic compound of V, Cr, Fe, Co or Ni that is really a metal, or make a real gap far too wide: in one of our tests three times the measured one.", "HSE06 with spin–orbit coupling isn't set up here for magnets.", "Spin–orbit coupling, which is left out, may change this gap.", "The remaining notes are on the crystal's structure and ground state.", "r²SCAN can choose the wrong magnetic order, or give one to a crystal that really has none."], "caution": "The crystal's structure or ground state is in some doubt; see the notes after the results.", "values": {"band_gap_eV": 0.54, "gap_type": "between opposite spins", "valence_top_at": "Γ", "conduction_bottom_at": "Γ", "least_direct_gap_eV": 0.74, "least_direct_gap_at": "Γ", "band_gap_with_spin_orbit_eV": null}, "structure": {"cell": {"a": 7.576, "b": 7.541, "c": 10.701}, "sites": [["Hg", "2a", 0, 0, 0], ["Hg", "2b", 0, 0.5, 0.2237], ["Cr", "4c", 0.2517, 0, 0.3507], ["Cr", "4d", 0, 0.2571, 0.6051], ["Se", "4c", 0.2169, 0, 0.5866], ["Se", "4d", 0, 0.2219, 0.3676], ["Se", "4d", 0, 0.2749, 0.8426], ["S", "4c", 0.2869, 0, 0.1239]], "relaxed_in": "r²SCAN", "starting_structure": "a calculated one from the Materials Project"}, "ground_state": {"method": "r²SCAN", "program": "dft", "energy_above_hull_meV_per_atom": 9, "band_gap_eV": 0.1, "band_gap_with_spin_orbit_eV": 0.0, "magnetic_order": "ferromagnetic"}, "notes_on_the_results": {"notes": ["The valence top is in the majority spin, and the conduction bottom in the other.", "The remaining notes are on the crystal's structure and ground state.", "The gap depends on the magnetic order: on the k-points of the final runs in r²SCAN, an order with opposed spins at +11.5 meV per Cr has a gap of about 0.8 eV, where the given order has none.", "Calculated moments can open a gap as narrow as this crystal's in one that is really a metal, as r²SCAN's do in TaSe₂, though a real gap may also be wider."]}, "run_times": {"this_property": ["HSE06 single point with band energies, 3 runs (14 atoms, 3×3×3 k-mesh, spin-polarised): from 67 s to 2.3 min (both of those: bands at 3 k-points) on 16 vCPUs (Intel Xeon), summing to 5.3 min.", "PBEsol+U single point, 6 runs (14 atoms, 2×2×2 k-mesh, spin-polarised): 8 to 14 s each on 4 vCPUs (Intel Xeon), summing to 71 s.", "PBEsol+U search for the lowest filling of the orbitals (14 atoms, 2×2×2 k-mesh, spin-polarised, light settings): 19 s on 4 vCPUs (Intel Xeon).", "Together these used 92 vCPU-minutes."]}}